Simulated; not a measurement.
{"formula": "Ca3Pd4As4", "space_group": "Pmmm", "property": "Bader charges", "method": {"name": "r²SCAN, with Bader's analysis of the density", "program": "our DFT code", "known_error": "In our tests on over 100 crystals, our DFT code's and VASP's mean charges of an element differed by 0.01 e in the median, and by about 0.3 e at most, in perchlorates, where our DFT code's match a calculation with all the electrons."}, "notes": ["Sites are numbered by element in the order of the structure's list, and are given only where an element's atoms differ by 0.05 e or more.", "A Bader charge is not an oxidation state: in a salt it's usually smaller, and in an alloy it also counts how the atoms share the space.", "Our own script averages the atoms' charges, and gives any maximum of the density on a bond between two like atoms of a non-metal or metalloid to those atoms.", "Electrons between the atoms, as in an electride, count as an atom's unless the density has a maximum there."], "structure": {"cell": {"a": 4.089, "b": 4.269, "c": 12.635}, "sites": [["Ca", "1a", 0, 0, 0], ["Ca", "2r", 0, 0.5, 0.2994], ["Pd", "1c", 0, 0, 0.5], ["Pd", "1h", 0.5, 0.5, 0.5], ["Pd", "2s", 0.5, 0, 0.1882], ["As", "2s", 0.5, 0, 0.3806], ["As", "2t", 0.5, 0.5, 0.0985]], "relaxed_in": "r²SCAN", "starting_structure": "a calculated one, made by putting other elements into a structure from the Materials Project or the Crystallography Open Database and relaxing it with the learned potential PET-OMat"}, "values": {"mean_charges_e": {"Ca": 1.45, "Pd": -0.48, "As": -0.61}, "charges_of_unlike_sites_e": {"Pd1": -0.26, "Pd2": -0.3, "Pd3": -0.68, "As1": -0.52, "As2": -0.7}, "mean_basin_volumes_Å3": {"Ca": 13.8, "Pd": 21.6, "As": 23.2}}, "ground_state": {"method": "r²SCAN", "program": "our DFT code", "energy_above_hull_meV_per_atom": 0, "magnetic_order": "none"}, "run_times": {"this_property": ["Our DFT code, r²SCAN single point with Bader charges (11 atoms, 420 k-points): 46 s on 4 vCPUs (AMD EPYC)."]}}